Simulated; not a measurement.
{"formula": "Ho3SbO3", "space_group": "C2/m", "property": "elastic stiffness", "method": {"name": "r²SCAN, from the stresses under strains of about 1% with the atoms relaxed, at 0 K", "program": "our DFT code", "known_error": "In our tests of r²SCAN on semiconductors and insulators without moments, the bulk modulus was typically 6% from the measured one (167 crystals), and the shear modulus 4%, mostly too high (57)."}, "notes": ["The constants are the independent ones, in Voigt's notation, with x along a and y in the plane of a and b.", "The first three moduli are a polycrystal's, as Hill's means of Reuss's and Voigt's bounds, and they give the sound speeds and the Debye temperature. The hydrostatic bulk modulus is a single crystal's, in the limit of zero pressure. The minimum conductivity is Cahill's estimate of what vibrations alone would carry in the same solid fully disordered, at high temperature, and isn't the crystal's.", "An elastically stable crystal can still have unstable vibrations.", "With 4f held in the core, any softening from those electrons' order or their response to a strain is left out. In our tests on 19 such crystals of trivalent lanthanides, eight of them elements, the bulk modulus was typically 4% from the measured one.", "The values leave out spin–orbit coupling.", "The remaining notes are on the crystal's structure and ground state.", "Ho is calculated as trivalent, with its 4f electrons held in the core, so their moment and levels are left out. Its PAW file is pslibrary's, regenerated with an added f projector that was set by agreement with VASP.", "The ground state's values with spin–orbit coupling are our DFT code's without it, plus the changes that VASP finds in r²SCAN, since our DFT code can't add it with our PAW files that hold 4f electrons in the core."], "values": {"bulk_modulus_GPa": 113, "shear_modulus_GPa": 50.9, "young_modulus_GPa": 133, "poisson_ratio": 0.3, "elastically_stable": true, "elastic_constants_GPa": {"C11": 176, "C12": 84.0, "C13": 68.1, "C22": 214, "C23": 83.8, "C33": 164, "C44": 44.9, "C55": 54.6, "C66": 51.9, "C15": 7.0, "C25": 4.3, "C35": -9.1, "C46": 1.8}, "density_g_per_cm3": 8.72, "hydrostatic_bulk_modulus_GPa": 111, "bulk_modulus_bounds_GPa": [111, 114], "shear_modulus_bounds_GPa": [50.4, 51.5], "universal_anisotropy_index": 0.13, "bulk_over_shear_modulus": 2.21, "young_moduli_along_x_y_z_GPa": [133, 154, 119], "linear_compressibilities_along_x_y_z_per_TPa": [3.31, 1.9, 3.76], "longitudinal_sound_speed_km_per_s": 4.55, "transverse_sound_speed_km_per_s": 2.42, "mean_sound_speed_km_per_s": 2.7, "debye_temperature_K": 306, "minimum_lattice_thermal_conductivity_W_per_m_K": 0.76}, "structure": {"cell": {"a": 12.964, "b": 3.83, "c": 11.606, "beta": 118.51}, "sites": [["Ho", "4i", 0.1205, 0, 0.4414], ["Ho", "4i", 0.129, 0, 0.9005], ["Ho", "4i", 0.344, 0, 0.7934], ["Sb", "4i", 0.3806, 0, 0.3189], ["O", "4i", 0.0629, 0, 0.1938], ["O", "4i", 0.3106, 0, 0.5911], ["O", "4i", 0.3374, 0, 0.9862]], "relaxed_in": "r²SCAN", "starting_structure": "a measured one from the Crystallography Open Database"}, "ground_state": {"method": "r²SCAN", "program": "our DFT code", "energy_above_hull_meV_per_atom": 37, "magnetic_order_without_4f_moments": "none"}, "notes_on_the_results": {"notes": ["The remaining notes are on the crystal's structure and ground state.", "At its size, the gap in r²SCAN is typically 20 to 40% too narrow, by our tests, and can be under half the real one."]}, "run_times": {"this_property": ["Our DFT code, r²SCAN relaxation in a fixed cell for the elastic constants, 9 runs (14 atoms, 225 k-points): from 19 s (3 steps) to 56 s (5 steps) on 16 vCPUs (AMD EPYC), summing to 6.1 min.", "Our DFT code, r²SCAN single point for the elastic constants (14 atoms, 225 k-points): 14 s on 16 vCPUs (AMD EPYC).", "Together these used 1.7 vCPU-hours."]}}